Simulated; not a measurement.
{"reaction": "SiMe2(OMe)2 + NH3 → SiMe(NH2)(OMe)2 + CH4", "what": "Exchange of Me in dimethoxydimethylsilane with NH3, in the gas", "ligands": {"Me": "methyl", "OMe": "methoxo", "NH2": "amido"}, "about": "Each species is calculated as one uncharged molecule in vacuum, in its lowest form found, whatever its form in a real solid, liquid or vapour. Molecules are chosen to fill series, and some have never been made.", "series": ["Exchange of Me in SiMe2Z2 with NH3, in the gas", "Exchange of Me in SiMe2(OMe)2 with a co-reactant, in the gas"], "method": {"program": "The DFT code, in Gaussian basis sets, with all electrons and scalar relativity (X2C).", "structures": "Shapes, conformers and spins were searched with the learned potential OrbMol-v2. The lowest few of each spin were then relaxed in PBE0-D3(BJ), which also gave the harmonic vibrations. That used x2c-TZVPPall on C and H, and the energies' basis on other atoms.", "energies": "Single points on those structures, each with a search for lower electronic states, in x2c-TZVPPall (quadruple zeta from K on) with added diffuse functions, and with no counterpoise correction. Open shells are unrestricted, and so is a singlet where that lowers it. Each species has the spin that is lowest in ωB97M-V, which is the main method. ωB97M(2) is a double hybrid.", "CCSD(T)": "On restricted Hartree–Fock orbitals, in x2c-TZVPPall, plus MP2's change on going to x2c-QZVPPall with added diffuse functions. Hf to Hg instead have cc-pwCVTZ-PP and cc-pwCVQZ-PP, with core potentials. The valence is correlated, with any shells just under it, and the rest is frozen. It isn't extrapolated to a complete basis.", "thermal_terms": "An ideal gas at 1 bar, of rigid rotors with PBE0-D3(BJ)'s unscaled harmonic vibrations. The entropy of modes under about 100 cm⁻¹ is damped by Grimme's formula. Only one conformer counts, so entropies and free energies of floppy molecules are rough. All the methods share these terms, and the spin–orbit shift.", "charges_and_bond_orders": "Intrinsic charges and spin populations come from the DFT code's own form of intrinsic atomic orbitals, and bond orders are Wiberg–Mayer indices in similar orbitals.", "spin_orbit_coupling": "Only degenerate radicals' first-order lowering is counted, from their PBE0 orbitals, or for a free atom from the DFT code's built-in PBE atom."}, "check_against_measurements": "On 30 measured exchange enthalpies (nearly all the mean, per ligand, of replacing all of a centre's halides, methyls or hydrides with HF or water), ωB97M-V is off by a mean of 5 kJ/mol (11%), and passes the marks that were set beforehand. Its changes between like molecules are 19% off, and 58 of the 58 clear ones have the right sign. The other methods' mean errors are PBE0-D3(BJ) 15% on 32, r²SCAN-D4 10% on 32, ωB97M(2) 9.7%, CCSD(T) 7.6%. Cases that the two ωB97M functionals were probably fitted to don't count for those.", "check_of_the_search": "Of 139 random reactions that were searched again, with 2.5 times the effort and other random starts, 0 of 263 species and 2 of 32 saddles came out over 4 kJ/mol lower. The largest fall in a barrier was 41 kJ/mol (13%). The reaction enthalpies moved by a mean of 0.1 kJ/mol (0.04%). That leaves out 1 whose repeat hadn't ended.", "products_less_reactants": {"enthalpy_at_298_K_kJ_per_mol": {"ωB97M-V": -65.5, "PBE0-D3(BJ)": -61.7, "r²SCAN-D4": -66.5, "ωB97M(2)": -65.8, "CCSD(T)": -66.8}, "agreement": "The 5 values agree on its sign. They span 5 kJ/mol, or 8% of ωB97M-V's.", "its_parts_kJ_per_mol": {"ωB97M-V electronic energy": -64.6, "spin–orbit shift": 0.0, "PBE0-D3(BJ) zero-point energy": -1.2, "heating to 298 K": 0.3}, "PBE0-D3(BJ)_entropy_at_298_K_J_per_mol_K": 1, "ωB97M-V_Gibbs_energy_at_1_bar_kJ_per_mol": {"298 K": -66, "500 K": -66, "700 K": -66}, "D3(BJ)_dispersion's_part_of_PBE0's_value_kJ_per_mol": 1.4}, "barrier": {"path": "One step, in the reactant's spin, in which one molecule of the co-reactant binds to the centre, and passes a hydrogen to the leaving ligand's donor atom. No other mechanism was searched, and one may be faster. Any complex of the two reactants isn't calculated here. Where a Lewis acid meets a base such as NH3 or H2O, the barrier from their complex can be higher by 100 kJ/mol or more.", "search": "It's the lowest found in 32 tries with the learned potential OrbMol-v2, refined in PBE0-D3(BJ). Only the potential's own saddle, which lies close by, was followed downhill to both sides.", "check_against_measurements": "This kind of step is unchecked, as the check had no such case. A check on 9 measured activation energies (of β-hydride elimination from alkyls of B, Al and Ga, and of the decay of SiH4, Si2H6 and GeH4) missed its marks, as only 5 gave a saddle in PBE0. With ωB97M-V added for such saddles, 9 of the same cases give one, and ωB97M-V is off by a mean of 10 kJ/mol (6.3%), and most on Si2H6, whose saddle lies under its products. Its changes between like molecules are 83% off, and too few are clear for a verdict.", "from_the_separate_reactants_to_the_saddle_without_tunnelling": {"enthalpy_at_298_K_kJ_per_mol": {"ωB97M-V": 200.5, "PBE0-D3(BJ)": 190.4, "r²SCAN-D4": 188.0, "ωB97M(2)": 207.3, "CCSD(T)": 206.7}, "agreement": "The 5 values agree on its sign. They span 19 kJ/mol, or 10% of ωB97M-V's.", "its_parts_kJ_per_mol": {"ωB97M-V electronic energy": 208.1, "spin–orbit shift": 0.0, "PBE0-D3(BJ) zero-point energy": -2.2, "heating to 298 K": -5.4}, "PBE0-D3(BJ)_entropy_at_298_K_J_per_mol_K": -158, "ωB97M-V_Gibbs_energy_at_1_bar_kJ_per_mol": {"298 K": 248, "500 K": 279, "700 K": 309}, "D3(BJ)_dispersion's_part_of_PBE0's_value_kJ_per_mol": -11.9}, "saddle_in_PBE0-D3(BJ)": {"imaginary_wavenumber_cm⁻¹": 1067, "breaking": [{"bond": "N–H", "length_Å": 1.152, "order": 0.56}, {"bond": "Si–C", "length_Å": 2.464, "order": 0.28}], "forming": [{"bond": "C–H", "length_Å": 1.567, "order": 0.27}, {"bond": "Si–N", "length_Å": 1.858, "order": 0.57}], "moving_hydrogen's_intrinsic_charge_e": 0.31, "centre's_intrinsic_charge_e": 1.58, "atoms_Å": "Si 0.000 0.000 0.000; C 1.321 1.309 -0.114; H 0.914 2.249 -0.490; H 2.106 0.980 -0.799; H 1.800 1.484 0.849; C 1.826 -1.370 0.928; H 1.938 -0.676 1.763; H 1.730 -2.368 1.376; H 2.787 -1.348 0.397; C -1.974 1.749 -0.583; O -1.226 0.628 -0.963; H -2.641 2.021 -1.403; H -2.578 1.543 0.306; H -1.338 2.618 -0.365; C -0.529 -0.559 2.673; O -0.888 -0.248 1.354; H -1.431 -0.502 3.283; H 0.203 0.148 3.073; H -0.111 -1.565 2.750; N 0.163 -1.473 -1.121; H 1.001 -1.700 -0.363; H -0.642 -2.086 -1.073; H 0.373 -1.267 -2.090"}}, "rates": {"method": "Transition-state theory for this one path, with no tunnelling or recrossing, for a free precursor molecule in 100 Pa of the co-reactant. It's capped where the step or its reverse would outrun the collisions of hard spheres 5 Å across. Where the two bind by over about 90 kJ/mol, most of the precursor can be held as their complex, and reacts more slowly than this. It's the forward rate alone, in the high-pressure limit, so a small molecule at a reactor's pressure can be far slower, and a surface far faster. The rates aren't checked against measurements, and an error of 10 kJ/mol changes one 8-fold at 300 °C. The methods share their entropies, whose error can be tenfold too, and isn't in the spread.", "200 °C": {"log10_of_the_rate_per_s": {"ωB97M-V": -20.3, "PBE0-D3(BJ)": -19.2, "r²SCAN-D4": -19.0, "ωB97M(2)": -21.1, "CCSD(T)": -21.0}, "spread_across_methods_in_powers_of_ten": 2.1, "in_ωB97M-V": {"set_by": "the saddle", "ΔH_kJ_per_mol": 201, "log10_of_the_prefactor_of_exp(−ΔH/RT)_per_s": 1.9}}, "300 °C": {"log10_of_the_rate_per_s": {"ωB97M-V": -16.4, "PBE0-D3(BJ)": -15.4, "r²SCAN-D4": -15.2, "ωB97M(2)": -17.0, "CCSD(T)": -16.9}, "spread_across_methods_in_powers_of_ten": 1.8, "in_ωB97M-V": {"set_by": "the saddle", "ΔH_kJ_per_mol": 202, "log10_of_the_prefactor_of_exp(−ΔH/RT)_per_s": 2.0}}, "400 °C": {"log10_of_the_rate_per_s": {"ωB97M-V": -13.5, "PBE0-D3(BJ)": -12.8, "r²SCAN-D4": -12.6, "ωB97M(2)": -14.1, "CCSD(T)": -14.0}, "spread_across_methods_in_powers_of_ten": 1.5, "in_ωB97M-V": {"set_by": "the saddle", "ΔH_kJ_per_mol": 203, "log10_of_the_prefactor_of_exp(−ΔH/RT)_per_s": 2.2}}}, "species": [{"species": "SiMe2(OMe)2", "name": "dimethoxydimethylsilane", "formula": "C4H12O2Si", "spin": "singlet", "starts_relaxed": {"by the learned potential": 32, "by DFT, until clearly higher": 1}, "in_PBE0-D3(BJ)": {"bonds_to_the_centre": [{"ligand": "Me", "count": 2, "distances_Å": {"Si–C": 1.856}, "bond_order": 0.85, "relaxed_force_constant_N_per_m": 302, "ligand's_intrinsic_charge_e": -0.31}, {"ligand": "OMe", "count": 2, "distances_Å": {"Si–O": 1.648}, "bond_order": 0.77, "relaxed_force_constant_N_per_m": 445, "ligand's_intrinsic_charge_e": -0.47}], "angles_degrees": {"C–Si–C": [114], "C–Si–O": [105, 112], "O–Si–O": [110]}, "centre's_charge_e": {"intrinsic": 1.55, "Bader": 3.07}, "dipole_moment_D": 0.25, "highest_filled_level_eV": -7.86, "orbital_gap_eV": 7.67, "zero_point_energy_kJ_per_mol": 418.0, "entropy_at_298_K_J_per_mol_K": 431, "strongest_harmonic_infrared_bands_[cm⁻¹,km/mol]": [[815, 130], [868, 127], [879, 180], [1143, 405], [1213, 152]], "atoms_Å": "Si 0.000 0.000 0.000; C 1.191 1.265 -0.651; H 1.466 1.048 -1.685; H 2.103 1.279 -0.051; H 0.757 2.267 -0.615; C 0.663 -1.733 -0.014; H 1.563 -1.812 0.599; H -0.076 -2.438 0.371; H 0.915 -2.040 -1.031; C -2.187 1.055 -1.149; O -1.375 -0.069 -0.906; H -1.691 1.773 -1.809; H -3.104 0.719 -1.636; H -2.456 1.569 -0.220; C -1.238 -0.191 2.376; O -0.358 0.506 1.527; H -0.808 -1.143 2.705; H -2.196 -0.396 1.887; H -1.425 0.423 3.258"}}, {"species": "NH3", "name": "ammonia", "formula": "H3N", "smiles": "N", "spin": "singlet"}, {"species": "SiMe(NH2)(OMe)2", "name": "aminodimethoxy(methyl)silane", "formula": "C3H11NO2Si", "spin": "singlet", "starts_relaxed": {"by the learned potential": 32, "by DFT, until clearly higher": 3}, "in_PBE0-D3(BJ)": {"bonds_to_the_centre": [{"ligand": "Me", "count": 1, "distances_Å": {"Si–C": 1.853}, "bond_order": 0.83, "relaxed_force_constant_N_per_m": 302, "ligand's_intrinsic_charge_e": -0.32}, {"ligand": "NH2", "count": 1, "distances_Å": {"Si–N": 1.705}, "bond_order": 0.87, "relaxed_force_constant_N_per_m": 388, "ligand's_intrinsic_charge_e": -0.37}, {"ligand": "OMe", "count": 2, "distances_Å": {"Si–O": 1.642}, "bond_order": 0.76, "relaxed_force_constant_N_per_m": 442, "ligand's_intrinsic_charge_e": -0.47}], "angles_degrees": {"C–Si–N": [116], "C–Si–O": [104, 113], "N–Si–O": [102, 112], "O–Si–O": [111]}, "centre's_charge_e": {"intrinsic": 1.63, "Bader": 3.15}, "dipole_moment_D": 0.45, "highest_filled_level_eV": -7.34, "orbital_gap_eV": 7.11, "zero_point_energy_kJ_per_mol": 389.9, "entropy_at_298_K_J_per_mol_K": 438, "strongest_harmonic_infrared_bands_[cm⁻¹,km/mol]": [[897, 186], [914, 197], [1142, 218], [1153, 177], [1216, 172]], "atoms_Å": "Si 0.000 0.000 0.000; C 0.248 -1.009 -1.534; H -0.704 -1.225 -2.023; H 0.869 -0.470 -2.253; H 0.742 -1.953 -1.300; N 1.424 0.466 0.812; H 2.235 0.823 0.340; H 1.642 0.087 1.717; C -1.212 2.371 0.321; O -0.861 1.298 -0.521; H -0.362 2.701 0.924; H -2.028 2.095 0.996; H -1.546 3.202 -0.302; C -2.113 -1.317 0.989; O -0.812 -0.816 1.174; H -2.507 -1.619 1.960; H -2.114 -2.192 0.331; H -2.783 -0.564 0.562"}}, {"species": "CH4", "name": "methane", "formula": "CH4", "smiles": "C", "spin": "singlet"}], "run_times": ["search over shapes, conformers and spins, with the learned potential OrbMol-v2, 4 runs (4 to 19 atoms): 11 to 50 s each on 4 vCPUs (AMD EPYC).", "PBE0-D3(BJ) relaxations and vibrations, in the DFT code, 2 runs (18 to 19 atoms): 35 to 53 s each on 8 vCPUs (AMD EPYC).", "single points in four functionals, with PBE0's charges and bond orders, in the DFT code, 3 runs (18 to 23 atoms): 46 to 125 s each on 8 vCPUs (AMD EPYC).", "PBE0-D3(BJ) relaxations and vibrations, in the DFT code, 2 runs (4 to 5 atoms): 7 s each on 4 vCPUs (AMD EPYC).", "single points in four functionals, with PBE0's charges and bond orders, in the DFT code, 2 runs (4 to 5 atoms): 14 to 15 s each on 4 vCPUs (AMD EPYC).", "CCSD(T) in a triple-zeta basis, and MP2 in a quadruple-zeta one, in the DFT code, 2 runs (18 to 19 atoms): 118 to 200 s each on 16 vCPUs (AMD EPYC).", "CCSD(T) in a triple-zeta basis, and MP2 in a quadruple-zeta one, in the DFT code, 2 runs (4 to 5 atoms): 3 to 5 s each on 4 vCPUs (AMD EPYC).", "search for the saddle point, with the learned potential OrbMol-v2 (23 atoms): 633 s on 4 vCPUs (AMD EPYC).", "PBE0-D3(BJ) saddle search and vibrations, in the DFT code (23 atoms): 136 s on 8 vCPUs (AMD EPYC).", "CCSD(T) in a triple-zeta basis, and MP2 in a quadruple-zeta one, in the DFT code (23 atoms): 274 s on 32 vCPUs (AMD EPYC)."]}